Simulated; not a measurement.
{"formula": "V4O3F9", "space_group": "C2", "property": "surface energy and band edges", "of": {"face": "(2 0 -1)", "terminations": ["F, with F at 0.19 Å and V at 0.89 Å beneath it as cut", "F, with V at 0.89 Å beneath it as cut"]}, "method": {"name": "r²SCAN+U (U = 1 eV on V) on a slab", "program": "dft"}, "notes": ["The cut isn't flat, but goes round some atoms.", "The cut breaks 11.4 V–F (1.94 to 1.97 Å) bonds per nm², for the two new faces together.", "The slab's two sides differ, so its energy and stress are their means, and any pair of numbers is in the order of the terminations.", "In the slab, the orbitals that have a U started from the crystal's own filling. The free atoms were slightly shaken. The outer ions' other fillings weren't searched, and one may lie lower.", "The slab is bare and stoichiometric. A learned potential (PET-OMat) chose its cut and starting positions, from which r²SCAN+U relaxed it, with its middle held.", "The remaining notes are on the crystal's structure and ground state.", "In our tests on five chlorides and bromides, the gap in r²SCAN with a U was up to 1.5 eV too narrow. We have tested no fluoride, whose gap may be several eV too narrow.", "r²SCAN+U can choose the wrong magnetic order, or give one to a crystal that really has none.", "A U can give moments to a compound with one d electron that really has none, as it does the metal SrVO₃, and VO₂, whose ions really pair."], "caution": "Some of these results are doubtful; see the notes after them.", "structure": {"cell": {"a": 9.252, "b": 5.111, "c": 8.854, "beta": 108.22}, "sites": [["V", "4c", 0.1126, 0, 0.879], ["V", "4c", 0.1191, 0.4568, 0.3708], ["O", "2a", 0, 0.0741, 0], ["O", "4c", 0.0108, 0.2037, 0.2959], ["F", "2b", 0, 0.5856, 0.5], ["F", "4c", 0.0035, 0.6882, 0.201], ["F", "4c", 0.2388, 0.8999, 0.7473], ["F", "4c", 0.2434, 0.7855, 0.4485], ["F", "4c", 0.2465, 0.2929, 0.9499]], "relaxed_in": "r²SCAN+U (U = 1 eV on V)", "starting_structure": "a calculated one from the Materials Project", "slab": {"atoms": 64, "thickness_A": 18.1, "surface_cell": {"a": 5.11, "b": 8.98, "gamma": 106.5}}}, "values": {"mean_surface_energy_J_per_m2": null, "ionisation_energy_eV": null, "electron_affinity_eV": null}, "ground_state": {"method": "r²SCAN+U", "program": "dft", "energy_above_hull_meV_per_atom": 5, "magnetic_order": "antiferromagnetic"}, "notes_on_the_results": {"notes": ["The slab, or the cell that it's set against, may not have kept the crystal's state of spins and orbitals, since the slab has under a quarter of that cell's gap. So its figures are unreliable, and none is given as a value."], "on_the_method": {"known_error": "None applies, since it gives no value."}}, "run_times": {"this_property": ["The learned potential PET-OMat, first guess at the structure, which DFT may not use (32 atoms): 8 s on 4 vCPUs (Intel Xeon).", "The learned potential PET-OMat, screening and relaxations of candidate slabs, 5 runs: from 98 s (at most 96 atoms, 1 face) to 6.2 min (at most 96 atoms, 9 faces) on 16 vCPUs (Intel Xeon), summing to 20 min.", "r²SCAN+U single point, 17 runs (spin-polarised): from 27 s (64 atoms, 8 k-points, cell with vacuum) to 51 min (160 atoms, 12 k-points, cell with vacuum) on 16 vCPUs, summing to 2.6 h.", "r²SCAN+U single point, 3 runs (spin-polarised, cell with vacuum): from 23 min (96 atoms, 77 k-points) to 62 min (160 atoms, 42 k-points) on 32 vCPUs (Intel Xeon), summing to 2.0 h.", "r²SCAN+U relaxation in a fixed cell, 12 runs (spin-polarised): from 4.7 min (32 atoms, 96 k-points, 10 steps) to 29 min (96 atoms, 10 k-points, cell with vacuum, 15 steps) on 16 vCPUs (Intel Xeon), summing to 3.1 h.", "r²SCAN+U single point with band energies, 2 runs (spin-polarised): 31 s (32 atoms, 64 k-points, bands at 1 k-point) and 9.0 min (96 atoms, 24 k-points, bands at 22 k-points, cell with vacuum) on 16 vCPUs (Intel Xeon).", "r²SCAN+U single point with band energies (32 atoms, 16 k-points, bands at 1 k-point, spin-polarised): 42 s on 4 vCPUs (Intel Xeon).", "HSE06 single point with band energies (32 atoms, 16 k-points, bands at 4 k-points, spin-polarised): 1.7 min on 16 vCPUs (Intel Xeon).", "HSE06 single point, with its SCF unconverged (64 atoms, 8 k-points, spin-polarised, cell with vacuum): 13 min on 16 vCPUs (AMD EPYC).", "HSE06 single point, unfinished (64 atoms, 8 k-points, spin-polarised, cell with vacuum): 20 h on 16 vCPUs (Intel Xeon).", "Together these used 488 vCPU-hours.", "These runs were for 7 cuts of its faces together."]}}